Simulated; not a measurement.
{"formula": "FeIn2SbO7", "space_group": "Imma", "property": "electronic permittivity and Born charges", "method": {"name": "HSE06 perturbation theory, with the ions held, on the structure from r²SCAN+U (U = 2.5 eV on Fe), in its magnetic order", "program": "dft", "known_error": "In our tests of HSE06 on 15 magnetic insulators, beside four in which it gave no value or didn't finish, the electronic permittivity was typically 6% from the measured one, and no crystal's mean error was much over 10%, except in two compounds of Eu, whose values were 20 and 51% too high."}, "notes": ["The indices and the reflectance, at normal incidence, hold well below the gap and above the vibrations, and the polarisability is by Clausius and Mossotti's relation. A single permittivity is a mean over directions, and the single index and the reflectance follow from the mean electronic permittivity. The principal indices are listed lowest first, and the birefringence is their spread.", "Tensors have x along a and y in the plane of a and b, and a Born tensor is that of the atom at its site's listed position, with a row for each direction of the field. An element's sites are numbered in the structure's order.", "The structure's stability wasn't tested in HSE06.", "The values leave out spin–orbit coupling.", "The remaining notes are on the crystal's structure and ground state.", "In our tests on oxides, the gap in r²SCAN with a U missed measured ones by 0.5 eV on average, and was about as often too wide as too narrow.", "r²SCAN+U can choose the wrong magnetic order, or give one to a crystal that really has none."], "caution": "Some of these results are doubtful; see the notes after them.", "structure": {"cell": {"a": 7.099, "b": 7.174, "c": 10.047}, "sites": [["Fe", "4c", 0.25, 0.25, 0.25], ["In", "4a", 0, 0, 0], ["In", "4d", 0.25, 0.25, 0.75], ["Sb", "4b", 0, 0, 0.5], ["O", "4e", 0, 0.25, 0.1502], ["O", "4e", 0, 0.25, 0.576], ["O", "4e", 0, 0.25, 0.8678], ["O", "16j", 0.2051, 0.0322, 0.372]], "relaxed_in": "r²SCAN+U (U = 2.5 eV on Fe)", "starting_structure": "a calculated one from the Alexandria database"}, "values": {"electronic_permittivity": 4.58, "refractive_index": 2.14, "principal_refractive_indices": [2.134, 2.135, 2.149], "birefringence": 0.015, "reflectance_below_the_gap": 0.132, "electronic_polarisability_Å3_per_formula_unit": 16.6, "electronic_permittivity_tensor": [[4.62, 0, 0], [0, 4.56, 0], [0, 0, 4.56]], "born_charges_e": [{"site": "Fe", "mean": 3.88, "tensor": [[3.71, 0, 0.63], [0, 4.09, 0], [0.69, 0, 3.84]]}, {"site": "In1", "mean": 3.72, "tensor": [[3.73, 0, 0], [0, 3.67, 0.24], [0, 0.26, 3.75]]}, {"site": "In2", "mean": 3.66, "tensor": [[3.48, 0, 0.11], [0, 3.89, 0], [0.12, 0, 3.6]]}, {"site": "Sb", "mean": 4.93, "tensor": [[5.13, 0, 0], [0, 4.73, 0.34], [0, 0.19, 4.94]]}, {"site": "O1", "mean": -2.46, "tensor": [[-3.07, 0, 0], [0, -1.94, 0], [0, 0, -2.37]]}, {"site": "O2", "mean": -2.34, "tensor": [[-1.77, 0, 0], [0, -3.15, 0], [0, 0, -2.11]]}, {"site": "O3", "mean": -2.22, "tensor": [[-2.22, 0, 0], [0, -2.19, 0], [0, 0, -2.24]]}, {"site": "O4", "mean": -2.29, "tensor": [[-2.25, -0.1, 0.38], [-0.11, -2.27, 0.37], [0.38, 0.37, -2.35]]}]}, "ground_state": {"method": "r²SCAN+U", "program": "dft", "energy_above_hull_meV_per_atom": 84, "magnetic_order": "antiferromagnetic"}, "notes_on_the_results": {"notes": ["Where the gap without exact exchange is narrow or closed, as it is here, HSE06's electronic permittivity can be far off."]}, "run_times": {"this_property": ["HSE06 single point (22 atoms, 3×3×3 k-mesh, spin-polarised): 48 s on 16 vCPUs (Intel Xeon).", "HSE06 DFPT permittivity and Born charges with their ground state (22 atoms, 3×3×3 k-mesh, further k-points of its own for the field's response, spin-polarised): 18 min on 32 vCPUs (Intel Xeon).", "Together these used 9.9 vCPU-hours."]}}